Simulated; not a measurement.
{"formula": "CsAgRuCl6", "space_group": "C2", "property": "altermagnetism and spin splitting", "method": {"name": "r²SCAN+rVV10", "program": "dft", "known_error": "Its classing of a given order agreed with a second analysis for all 137 antiferromagnets in our tests, so it is as sure as the calculated order and structure."}, "notes": ["These values belong to the calculated collinear order, which may well not be the real one, and another order would have others.", "In the calculated order, spins are opposed in all of the Ru–Ru pairs at 6.51 Å and in none at 6.88 Å. The real crystal's pattern can be another.", "The remaining notes are on the crystal's structure and ground state.", "Without a U, the gap in r²SCAN+rVV10 of a compound with moments on an open d shell can be several times too narrow.", "r²SCAN+rVV10 can choose the wrong magnetic order, or give one to a crystal that really has none."], "caution": "The crystal's structure or ground state is in some doubt; see the notes after the results.", "values": {"is_altermagnet": false, "largest_spin_moment_within_a_sphere_μB": 1.24}, "structure": {"cell": {"a": 6.877, "b": 11.06, "c": 7.424, "beta": 92.05}, "sites": [["Cs", "2a", 0, 0, 0], ["Ag", "2b", 0, 0.6852, 0.5], ["Ru", "2b", 0, 0.3276, 0.5], ["Cl", "4c", 0.1537, 0.4783, 0.6677], ["Cl", "4c", 0.1712, 0.1818, 0.6699], ["Cl", "4c", 0.2497, 0.3187, 0.2909]], "relaxed_in": "r²SCAN+rVV10", "starting_structure": "a calculated one from the Alexandria database"}, "ground_state": {"method": "r²SCAN+rVV10", "program": "dft", "energy_above_hull_meV_per_atom": 80, "magnetic_order": "antiferromagnetic"}, "notes_on_the_results": {"notes": ["It isn't an altermagnet, since a translation takes one spin's atoms to the other's, which makes the two spins' bands the same at every k-point. None of the orders that were searched is one.", "The remaining notes are on the crystal's structure and ground state.", "The crystal's relaxation began in space group P312 with 9 atoms in the primitive cell, and didn't keep that symmetry.", "The pattern of the opposed spins is in doubt, since the order that was lowest in rougher runs seems to lack a change of structure by which the ground state gained.", "Against the structure on which the magnetic orders were first compared, the lowest one's relaxation strains the crystal by up to 4.1% and shifts atoms by up to 0.33 Å.", "The ground state leaves out spin–orbit coupling, which is strong on Ru, and can change or remove the moments, and with them the order and any gap."]}}